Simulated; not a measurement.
{"formula": "DyAl3(BO3)4", "space_group": "R32", "property": "band gap", "method": {"name": "HSE06, without phonons or spin–orbit coupling", "program": "our DFT code"}, "notes": ["HSE06's band edges were sought on its k-mesh, at points where the ground state's bands lie at or near their edges, and where its own levels pointed to a narrower gap. So a place that symmetry doesn't fix is usually taken from those bands, and is only rough.", "Real 4f levels can lie within the gap, and absorb light below it.", "Coordinates of k are in the reciprocal axes of the conventional cell.", "The remaining notes are on the crystal's structure and ground state.", "Dy is calculated as trivalent, with its 4f electrons held in the core, so their moment and levels are left out. Its PAW file is pslibrary's, regenerated with an added f projector that was set by agreement with VASP."], "structure": {"cell": {"a": 9.283, "c": 7.219}, "sites": [["Dy", "3a", 0, 0, 0], ["Al", "9d", 0.5557, 0, 0], ["B", "3b", 0, 0, 0.5], ["B", "9e", 0.4431, 0, 0.5], ["O", "9e", 0.5914, 0, 0.5], ["O", "9e", 0.8512, 0, 0.5], ["O", "18f", 0.0331, 0.2169, 0.1879]], "relaxed_in": "r²SCAN", "starting_structure": "a measured one from the Crystallography Open Database"}, "values": {"band_gap_eV": 7.48, "gap_type": "indirect", "valence_top_at": "zone-boundary point k = (0.5, 0.5, 0)", "conduction_bottom_at": "near k = (0.03, 0, 0.57)", "least_direct_gap_eV": 7.54, "least_direct_gap_at": "near k = (0.14, 0, 0.57)"}, "ground_state": {"method": "r²SCAN", "program": "our DFT code", "energy_above_hull_meV_per_atom": 0, "band_gap_eV": 6.25, "magnetic_order_without_4f_moments": "none"}, "notes_on_the_results": {"on_the_method": {"known_error": "In our tests on 19 crystals other than halides to which it gave over 6 eV, HSE06 missed the measured gap, mostly an edge of absorption, by 0.65 eV on average, and was usually too narrow."}}, "run_times": {"this_property": ["Our DFT code, HSE06 single point with band energies (20 atoms, 28 k-points, bands at 4 k-points): 40 s on 16 vCPUs (AMD EPYC)."]}}